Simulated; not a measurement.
{"series": "RuF5* + Al* → RuF4* + AlF* on RuAl(100)", "what_changes": "the layer that covers the face", "about": "These values are gathered from the members' own records, and the series may have further members that aren't given here. A pair of members is compared in the methods that have both. The methods disagree on it if two put it in opposite orders, each by more than any stated margin, and it's otherwise too close to tell if one is within that margin. Signs are counted likewise. A percentage is null where the mean size is within the margin. Agreement between methods doesn't show that they're right.", "quantities": [{"quantity": "the top above the reactants, in eV", "methods_and_checks": ["Plane-wave PAW DFT. rev-vdW-DF2 made the structures and vibrations, from starts that learned potentials proposed, and r²SCAN+rVV10, optB88-vdW and RPBE are single points on those structures. optB88-vdW is close kin to rev-vdW-DF2, so their agreement shows little. RPBE has no dispersion, so it binds large fragments too weakly, to the slab and to each other. A star marks what is adsorbed. Energies are electronic, with no zero-point energy unless they say so. PET-MAD ran with D3 dispersion. A covered cell keeps its whole layer, and no barrier to getting through that is counted. Against 15 barriers of small molecules on Ru, Rh, Ir and NiAl, derived from measurements (three are those of functionals that match molecular beams, one of them RPBE), the mean absolute error was 0.41 eV (46% of the mean size) in rev-vdW-DF2, 0.50 (55%) in r²SCAN+rVV10, 0.35 (39%) in optB88-vdW and 0.16 (18%) in RPBE. On average rev-vdW-DF2 put the 7 from the gas 0.56 eV (77%) too low, the 5 splittings on the surface 0.29 eV (31%) too low and the 3 recombinations 0.28 eV (22%) too high. In rev-vdW-DF2, 29 differences between them of over 0.2 eV (0.87 on average) were 58% off, and 86% had the right sign. So rev-vdW-DF2 missed our pass mark (0.2 eV and 25%, with differences under 50% off and 85% right in sign). RPBE met it. Trends between faces are barely tested. No measured case had a halogen, a precursor or a large ligand, or was on Mo or a silicide. That check is of clean faces. Among spectators only two values were checked, water's binding among O on Ru and CO's barrier to burning among O on Rh (with 0.44 of a layer, against the measured 0.5), and the mean absolute error was 0.18 eV (20% of the mean size) in rev-vdW-DF2, 0.33 (37%) in r²SCAN+rVV10, 0.18 (21%) in optB88-vdW and 0.27 (30%) in RPBE. These are too few for a pass."], "members": [{"member": "none", "rev-vdW-DF2": 0.32, "r²SCAN+rVV10": 0.42, "optB88-vdW": 0.28, "RPBE": 0.49}, {"member": "Al*, 16 in the cell, or 14.9 a nm²", "note": "Its own record lists doubts.", "rev-vdW-DF2": 0.4, "r²SCAN+rVV10": 0.65, "optB88-vdW": 0.37, "RPBE": 0.39}], "agreement": {"margin": 0.05, "all methods but RPBE": {"on_each_member's_sign": {"agree": 2, "disagree": 0}, "on_each_pair's_order": {"agree": 1, "disagree": 0}}, "all methods": {"on_each_member's_sign": {"agree": 2, "disagree": 0}, "on_each_pair's_order": {"agree": 0, "disagree": 1}}, "r²SCAN+rVV10 against rev-vdW-DF2": {"on_each_member's_sign": {"agree": 2, "disagree": 0}, "on_each_pair's_order": {"agree": 1, "disagree": 0}, "mean_difference": 0.175, "mean_absolute_difference_as_percent_of_the_mean_size": 48.6, "mean_absolute_difference_in_changes_between_members_as_percent_of_their_mean_size": 187.5}, "optB88-vdW against rev-vdW-DF2": {"on_each_member's_sign": {"agree": 2, "disagree": 0}, "on_each_pair's_order": {"agree": 1, "disagree": 0}, "mean_difference": -0.035, "mean_absolute_difference_as_percent_of_the_mean_size": 9.7, "mean_absolute_difference_in_changes_between_members_as_percent_of_their_mean_size": 12.5}, "RPBE against rev-vdW-DF2": {"on_each_member's_sign": {"agree": 2, "disagree": 0}, "on_each_pair's_order": {"agree": 0, "disagree": 1}, "mean_difference": 0.08, "mean_absolute_difference_as_percent_of_the_mean_size": 25.0, "mean_absolute_difference_in_changes_between_members_as_percent_of_their_mean_size": 225.0}}}]}